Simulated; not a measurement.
{"formula": "Cs3AuPo", "space_group": "P6_3/m", "property": "Mössbauer parameters", "of": {"nucleus": "197Au"}, "method": {"name": "r²SCAN+rVV10", "program": "dft", "known_error": "Those of linear gold(I) were 11 to 38% too small, and those of square-planar gold(III) up to 1.9 mm/s off, most of all where the measured one is near zero."}, "notes": ["Spin–orbit coupling is left out, which can move the gradients at and beside Au and Po. In our tests it moved some heavy elements' by next to nothing, and Bi's in Bi₂Se₃ by over half.", "The line was fitted to shifts from −1.47 to +2.45 mm/s, so one outside that range may be further off.", "The remaining notes are on the crystal's structure and ground state.", "Nearly all the compounds of Po from which the hull is built are copies of like elements' compounds, so a missing competing phase is likelier than usual."], "values": {"sites": {"Au": {"isomer_shift_mm_per_s": null, "quadrupole_splitting_mm_per_s": -5.67, "Vzz_1e21_V_per_m2": -53.5, "asymmetry": 0, "Vzz_axis": "along c (towards a neighbouring Au)"}}}, "structure": {"cell": {"a": 10.068, "c": 5.436}, "sites": [["Cs", "6h", 0.3711, 0.077, 0.25], ["Au", "2a", 0, 0, 0.25], ["Po", "2c", "1/3", "2/3", 0.25]], "relaxed_in": "r²SCAN+rVV10", "starting_structure": "a guess, made by putting other elements into another crystal's structure, with its cell estimated from like compounds, by learned potentials and a fit to DFT's volumes"}, "ground_state": {"method": "r²SCAN+rVV10", "program": "dft", "energy_above_hull_meV_per_atom": 24, "magnetic_order": "none"}, "notes_on_the_results": {"notes": ["The parameters are for atoms at rest. Velocities are for the γ ray of 77.3 keV. The splitting has the sign of eQVzz, for the ground level's tabulated quadrupole moment Q of +547 mb (Stone, IAEA, INDC(NDS)-0833, 2021).", "At Au the isomer shift comes out as +5.83 mm/s.", "At Au, a coarser mesh of k-points changes the quadrupole splitting by 0.53 mm/s.", "By Löwdin's projections in the DFT code, Au's d orbitals hold 9.75 electrons, and dxy + dx²−y² − (dxz + dyz)/2 − dz² is +0.05, with z along the axis of Vzz. These counts move charge from anions to cations, so they compare only between sites with like neighbours, and to about 0.03 electron. A positive imbalance makes Vzz more positive, but uneven p orbitals, which aren't counted, often outweigh it.", "The isomer shift is against a source in Pt, from the density at the nucleus by a straight line that is fitted to the measured shifts of 12 sites. It misses those by nearly a fifth of their range, so the shift isn't given as a value.", "The remaining notes are on the crystal's structure and ground state.", "The crystal's relaxation began in space group P2_1/m with 10 atoms in the primitive cell, and ended within 0.03 Å of the higher symmetry of space group P6_3/m."]}, "run_times": {"this_property": ["r²SCAN+rVV10 single point with electric field gradients (10 atoms, 832 k-points): 54 s on 16 vCPUs (Intel Xeon).", "r²SCAN+rVV10 single point with electric field gradients on a coarser k-mesh as a check (10 atoms, 384 k-points): 2.3 min on 4 vCPUs (Intel Xeon).", "r²SCAN+rVV10 single point (10 atoms, 180 k-points): 44 s on 16 vCPUs (Intel Xeon).", "Together these used 35 vCPU-minutes."]}}